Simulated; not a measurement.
{"formula": "CoGa2TiO6", "space_group": "R3", "property": "electric field gradients and quadrupole couplings", "method": {"name": "r²SCAN+U (U = 2.3 eV on Co and 1.4 eV on Ti)", "program": "our DFT code", "known_error": "In our tests on 74 crystals, none a known magnet or with a U, 83 quadrupole couplings lay typically 10% from the measured ones, but small ones can be far off, and in four salts with nearly degenerate d orbitals Fe's Mössbauer splittings were mostly 1.6 to 3 times too large."}, "notes": ["The gradients are for atoms at rest. Vzz is the tensor's principal value of largest size. A coupling is the size of eQVzz/h, for the isotope's tabulated quadrupole moment Q (Stone, IAEA, INDC(NDS)-0833, 2021). A site's number counts its element's sites in the structure's order.", "The gradients are those of the magnetic state, whose order, uneven filling of the orbitals or slight distortion can give a site a gradient or an asymmetry that the structure's symmetry forbids. Where it makes a site's atoms differ, the largest is given. An NQR line leaves out the hyperfine field of that order, which would split it.", "The remaining notes are on the crystal's structure and ground state.", "In our tests on oxides, the gap in r²SCAN with a U missed measured ones by 0.5 eV on average, and was about as often too wide as too narrow.", "r²SCAN+U can choose the wrong magnetic order, or give one to a crystal that really has none."], "caution": "Some of these results are doubtful; see the notes after them.", "values": {"sites": {"Co": {"Vzz_1e21_V_per_m2": 9.75, "asymmetry": 0.0, "isotope": "59Co", "quadrupole_coupling_size_MHz": 99.1, "highest_NQR_line_MHz": 21.2}, "Ga1": {"Vzz_1e21_V_per_m2": 4.42, "asymmetry": 0.0, "Vzz_axis": "along c", "isotope": "69Ga", "quadrupole_coupling_size_MHz": 18.3, "highest_NQR_line_MHz": 9.14}, "Ga2": {"Vzz_1e21_V_per_m2": 0.63, "asymmetry": 0.0, "Vzz_axis": "along c", "isotope": "69Ga", "quadrupole_coupling_size_MHz": 2.6, "highest_NQR_line_MHz": 1.3}, "Ti": {"Vzz_1e21_V_per_m2": 2.77, "asymmetry": 0.0, "isotope": "49Ti", "quadrupole_coupling_size_MHz": 16.5, "highest_NQR_line_MHz": 3.54}, "O1": {"Vzz_1e21_V_per_m2": 4.57, "asymmetry": 0.63, "isotope": "17O", "quadrupole_coupling_size_MHz": 2.83, "highest_NQR_line_MHz": 0.795}, "O2": {"Vzz_1e21_V_per_m2": 4.42, "asymmetry": 1.0, "isotope": "17O", "quadrupole_coupling_size_MHz": 2.74, "highest_NQR_line_MHz": 0.724}}}, "structure": {"cell": {"a": 5.047, "c": 13.611}, "sites": [["Co", "3a", 0, 0, 0], ["Ga", "3a", 0, 0, 0.2161], ["Ga", "3a", 0, 0, 0.7122], ["Ti", "3a", 0, 0, 0.5042], ["O", "9b", -0.0004, 0.3151, 0.1124], ["O", "9b", 0.049, 0.6857, 0.2751]], "relaxed_in": "r²SCAN+U (U = 2.3 eV on Co and 1.4 eV on Ti)", "starting_structure": "a calculated one from the Alexandria database"}, "ground_state": {"method": "r²SCAN+U", "program": "our DFT code", "energy_above_hull_meV_per_atom": 63, "magnetic_order": "antiferromagnetic"}, "repeats": [{"of": "a calculation of field gradients", "report": ["Electric field gradients at Ga, by VASP in r²SCAN+U, for the crystal at rest. Vzz is the tensor's principal value of largest size, in 10²¹ V/m², and η its asymmetry. C_Q is the size of eQVzz/h, for ⁶⁹Ga, which has spin 3/2 and Q = +171 mb. Every atom is held where it was in our DFT code's calculation of the field gradients.", "Ga1: Vzz = +4.31 along c and η = 0, so ⁶⁹Ga has C_Q = 17.8 MHz and its NQR line at 8.92 MHz.", "Ga2: Vzz = +0.53 along c and η = 0, so ⁶⁹Ga has C_Q = 2.19 MHz and its NQR line at 1.10 MHz.", "Of these sites Ga1 counts, since its gradient is the largest.", "Vzz at other sites: Co +9.10, Ti +2.80, O1 +4.67, O2 +4.55 (with η = 0.95, so of unsure sign).", "VASP can't search for the lowest filling of the d orbitals, so it was started from the one that our DFT code found, and kept that.", "In our tests in r²SCAN, gradients of over 10²¹ V/m² differed between the two codes by 2.5% in the median, and by 14% or more at one site in ten.", "The number of sites follows from the structure, which the repeat holds, so it isn't checked."], "run_times": {"this_calculation": ["Our DFT code, r²SCAN+U single point, 3 runs (20 atoms, spin-polarised): from 12 s (32 k-points, light settings) to 17 s (49 k-points) on 4 vCPUs (AMD EPYC), summing to 45 s.", "Our DFT code, r²SCAN+U single point (20 atoms, 242 k-points, spin-polarised): 12 s on 16 vCPUs (AMD EPYC).", "Our DFT code, r²SCAN+U search for the lowest filling of the orbitals, 2 runs (20 atoms, 16 k-points, spin-polarised, light settings): 10 to 67 s each on 4 vCPUs (AMD EPYC)."]}}], "notes_on_the_results": {"notes": ["By Löwdin's projections, Ga1's p orbital along the axis of Vzz holds 0.44 electrons, and the two across it 0.45 each on average; Ga2's p orbital along the axis of Vzz holds 0.44 electrons, and the two across it 0.45 each on average. These counts move charge from anions to cations, so they compare only between sites with like neighbours, and to about 0.03 electron. In our tests an imbalance of under 0.2 electron followed the gradient poorly.", "Where the asymmetry is near 1, Vzz's sign and axis say little.", "The remaining notes are on the crystal's structure and ground state.", "The electrons with a U may settle in several states, and this is the lowest that a search found in this cell."]}, "run_times": {"this_property": ["Our DFT code, r²SCAN+U single point with electric field gradients (20 atoms, 256 k-points, spin-polarised): 15 s on 16 vCPUs (AMD EPYC).", "Our DFT code, r²SCAN+U single point (20 atoms, 256 k-points, spin-polarised): 27 s on 16 vCPUs (AMD EPYC).", "Together these used 11 vCPU-minutes."]}}